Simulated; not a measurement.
{"formula": "SrPuCl4", "space_group": "C2/c", "property": "effective masses", "method": {"name": "r²SCAN+rVV10 without spin–orbit coupling or phonons, as the bare bands' conductivity masses, averaged over each edge's carriers at 300 K", "program": "The DFT code and BoltzTraP2 26.3.1"}, "notes": ["A carrier's mass is the harmonic mean over directions.", "The distance to the next band is the least at one k-point, among the states within 0.1 eV of the edge.", "A density-of-states mass is that of one band with both spins which would hold as many carriers.", "The moments are held in their order, which a real crystal may have lost at 300 K. Another order, even of nearly the same energy, can halve or double a heavy mass.", "Values are capped at 50 mₑ. A heavier mass is only rough, and the interpolation's noise can make it far too light.", "In reality an actinide's 5f bands are much changed by spin–orbit coupling and by correlation, which are left out, so the figures for any edge that is made of them are only a rough guide.", "Coordinates of k are in the reciprocal axes of the conventional cell.", "The remaining notes are on the crystal's structure and ground state.", "A partly filled 5f shell has several states in r²SCAN, and a calculation can end in one that is up to 0.1 eV per atom above the lowest, with another gap and another ranking of the magnetic orders. In our tests, r²SCAN put plutonium's dihalides, Pu₂Cl₅ and Pu₂Br₅ 50 to 150 meV per atom below mixtures of the metal and the trihalide. That is doubtful, since a study of the phase diagram of Pu and PuCl₃ found no lower chloride (Los Alamos report LADC-5728).", "r²SCAN puts the filled 5f levels of plutonium too high and the empty ones too low, so the real gap may be much wider than r²SCAN's, as it was by 1.5 to 2 eV in our tests of three dioxides.", "The ground state's two gaps alone don't show whether spin–orbit coupling has inverted the bands.", "With spin–orbit coupling a gap in r²SCAN+rVV10 is usually too narrow, unless the bands are inverted, so it needn't be nearer the real one than the gap without.", "r²SCAN+rVV10 can choose the wrong magnetic order, or give one to a crystal that really has none."], "caution": "Some of these results are doubtful; see the notes after them.", "structure": {"cell": {"a": 9.036, "b": 12.874, "c": 6.633, "beta": 124.11}, "sites": [["Sr", "4e", 0, 0.1367, 0.25], ["Pu", "4e", 0, 0.5038, 0.25], ["Cl", "8f", 0.1175, 0.3219, 0.5782], ["Cl", "8f", 0.1941, 0.0584, 0.7594]], "relaxed_in": "r²SCAN+rVV10", "starting_structure": "a calculated one, made by putting other elements into a structure from the Materials Project or the Crystallography Open Database and relaxing it with the learned potential PET-OMat"}, "values": {"electron_mass_mₑ": 2.3, "electron_masses_by_direction_mₑ": {"along c": 0.79, "normal to the bc plane": "over 50", "along b": "over 50"}, "electron_density_of_states_mass_mₑ": 5.5, "effective_density_of_conduction_states_at_300_K_per_cm3": 3.3e+20, "conduction_bottom_at": "zone-boundary point k = (0.5, 0.5, 0)", "distance_to_the_next_conduction_band_of_its_spin_eV": 0.05, "distance_to_the_conduction_bottom_of_the_other_spin_eV": 0.56, "hole_mass_mₑ": 49, "hole_masses_by_direction_mₑ": {"along c": 18, "normal to the bc plane": "over 50", "along b": "over 50"}, "hole_density_of_states_mass_mₑ": 21, "effective_density_of_valence_states_at_300_K_per_cm3": 2.4e+21, "valence_top_at": "zone-boundary point k = (0, 1, 0)", "distance_to_the_next_valence_band_of_its_spin_eV": 0.0, "distance_to_the_valence_top_of_the_other_spin_eV": "over 3"}, "ground_state": {"method": "r²SCAN+rVV10", "program": "dft", "energy_above_hull_meV_per_atom": 0, "magnetic_order": "ferromagnetic", "kind_of_order_is_decided_in_this_method": false}, "notes_on_the_results": {"notes": ["Spin–orbit coupling, which is left out, takes much of r²SCAN+rVV10's gap, so the real masses may be far from these, and even several times lighter.", "Electrons, whose edge lies at the zone-boundary point k = (0.5, 0.5, 0): 0.79 mₑ along c, 110 normal to the bc plane and 310 along b, with a harmonic mean of 2.35. Their density-of-states mass, that of one band with both spins which would hold as many carriers as all their valleys do, is 5.54 mₑ. At the edge's own wavevector, the next band of its spin lies 0.14 eV higher. Among the states within 0.1 eV of the edge, that vertical distance falls to about 0.05 eV. The other spin's edge lies about 0.56 eV higher.", "The valence band comes within 0.02 eV of its top at the zone-boundary point k = (0.5, 0.5, 0) too.", "Holes, whose edge lies at the zone-boundary point k = (0, 1, 0): 17.9 mₑ along c, 250 normal to the bc plane and 1000 along b, with a harmonic mean of 49.3. Their band comes within 0.02 eV of that edge at the zone-boundary point k = (0.5, 0.5, 0), where the gap counts as direct. Their density-of-states mass, that of one band with both spins which would hold as many carriers as all their valleys do, is 20.9 mₑ. At the edge's own wavevector, the next band of its spin lies 0.02 eV lower. Among the states within 0.1 eV of the edge, that vertical distance falls to zero. The other spin's edge lies about 4.23 eV lower.", "The gap of these bands, 0.63 eV, is well under HSE06's, 1.48, so their edges may be other states than the real ones, or have other shapes.", "The remaining notes are on the crystal's structure and ground state.", "The ground state's moments on plutonium are the spins alone, without the orbital moments that spin–orbit coupling brings. The real moments on plutonium, and their order, may be quite different, or they may vanish.", "The magnetic order is undecided, since the lowest states are too close to rank with confidence."], "on_the_method": {"known_error": "We have no test on magnets or on bands as narrow as its holes', whose masses depend strongly on the functional, and whose real carriers often hop as small polarons."}}, "run_times": {"this_property": ["r²SCAN+rVV10 single point with band energies, 6 runs (12 atoms, 120 k-points, spin-polarised): from 5.6 min to 7.7 min (both of those: bands at 320 k-points) on 16 vCPUs (Intel Xeon), summing to 40 min.", "BoltzTraP2, band interpolation and Boltzmann transport (12 atoms, 9 bands, 575 irreducible k-points): 8 s on 4 vCPUs (AMD EPYC).", "Together these used 11 vCPU-hours."]}}